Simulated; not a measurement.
{"fragment": "MoCp(CO)(NO)", "formula": "MoC6H5NO2", "abbreviations": {"Cp": "cyclopentadienyl, C5H5"}, "face": "Mo(110)", "about": "Part of a network of reactions for the thermal atomic layer deposition of Mo on itself. The slab was cut from the crystal at rev-vdW-DF2's lattice (a = 3.149 Å), and is 6.7 Å thick, with its lowest 50% of atoms held. In rev-vdW-DF2's tests of this slab with Cl, CO and an adatom, a finer k-mesh than the energies' moved an energy of adsorption by up to 0.03 eV (1.5%), a wider cell (where the site was the same) by 0.02 eV (0.8%), and more held layers by 0.02 eV (0.9%), where the percentages are of those energies' mean size. ", "method": "Plane-wave PAW DFT. rev-vdW-DF2 made the structures and vibrations, from starts that learned potentials proposed, and r²SCAN+rVV10, optB88-vdW and RPBE are single points on those structures. optB88-vdW is close kin to rev-vdW-DF2, so their agreement shows little, and RPBE has no dispersion, so it binds large fragments too weakly. A star marks what is adsorbed. Each fragment is alone in its cell on a clean face, where a film that grows is crowded and rough. Energies are electronic, with no zero-point energy unless they say so. The slab is Mo100, with its lowest 50 atoms held, in a cell of 1.75 nm² by 25 Å, with a dipole correction. Its k-mesh is 2×2 shifted for structures and 3×3 for energies, which are extrapolated from a Gaussian smearing of 0.2 eV. Each energy had a search for lower electronic states. rev-vdW-DF2's also tested for a magnet, and the other methods have spin only where it found one. Free molecules and solids were relaxed in rev-vdW-DF2 too, in cells and meshes of their own, and each method has one cutoff for them and the slab. Atoms count as bonded within 1.22 times the sum of their covalent radii plus 0.1 Å, and hollows of different stacking aren't told apart. Wavenumbers are with the slab held still, so by the reduced mass the stretch of a bond to one of its atoms is too low, by up to about half where that atom is much the lighter.", "search": "The learned potential PET-MAD relaxed 112 starts, which were made by docking it at random sites. It then tried 96 changes to the lowest. Another learned potential relaxed 144 more starts. DFT relaxed 4 of the proposed structures.", "known_errors": ["Against 9 binding energies of H, O and small molecules on Ru, Rh and Ir, derived from measurements, the mean absolute error was 0.33 eV (29% of the mean size) in rev-vdW-DF2, 0.49 (43%) in r²SCAN+rVV10, 0.33 (29%) in optB88-vdW and 0.29 (25%) in RPBE. In rev-vdW-DF2, all of them were too strong. RPBE's error is mostly that of NH₃ and two alkanes, which it binds too weakly or not at all. In rev-vdW-DF2, 7 differences between them of over 0.2 eV (0.61 on average) were 25% off, and 100% had the right sign. So rev-vdW-DF2 missed our pass mark (0.2 eV and 25%, with differences under 50% off and 85% right in sign). Trends between faces are barely tested. No measured case had a halogen, a precursor or a large ligand, or was on Mo or a compound.", "In all 26 whole reactions that were checked against tabulated enthalpies (of metal halides, carbonyls and RuO₄), all four methods put the way from the gaseous precursor to the film too far uphill, by a mean 1.6 to 1.9 eV a molecule (47% to 57% of the mean size). Their spread doesn't show this error, and how it's shared among the steps is unknown.", "A random 75 early fragments were searched again, about three times as hard and from another seed. In rev-vdW-DF2 that found a state over 0.1 eV lower (3% of a mean formation energy) in 6 of them, by at most 0.8 eV. The larger ones among them had had about 50 to 65 starts on PET-MAD, where later ones have 112."], "first_starts_that_became_something_else_on_PET-MAD": {"MoCpN(CO)* + O*": 48, "MoCpN* + CO* + O*": 4, "MoH(cyclo[CCHCHCHCH])N(CO)* + O*": 3, "MoCp(NO)* + CO*": 2, "others": 4}, "formation_energy_eV": {"reaction": "Mo(solid) + 6 CH4(g) + 2 H2O(g) + NH3(g) → MoCp(CO)(NO)* + 13 H2(g)", "rev-vdW-DF2": 4.82, "r²SCAN+rVV10": 5.64, "optB88-vdW": 4.66, "RPBE": 7.54, "range": "2.88 eV, 51% of their mean size (0.98 eV without RPBE)", "signs": "agree"}, "in_rev-vdW-DF2": {"bonded": "Mo to 4 Mo; C to 3 Mo; O to 2 Mo (×2); N to 3 Mo", "bonds_to_the_slab_Å": {"Mo1–Mo(s)": [2.6, 2.76, 3.08, 3.08], "C12–Mo(s)": [2.16, 2.23, 2.44], "O13–Mo(s)": [2.16, 2.44], "N14–Mo(s)": [2.0, 2.15, 2.5], "O15–Mo(s)": [2.08, 2.31]}, "own_bonds_Å": {"Mo1–C2": 2.32, "Mo1–C4": 2.34, "C2–C4": 1.43, "Mo1–C6": 2.37, "C4–C6": 1.42, "Mo1–C8": 2.35, "C6–C8": 1.43, "Mo1–C10": 2.32, "C2–C10": 1.43, "C8–C10": 1.43, "Mo1–C12": 2.03, "C12–O13": 1.35, "Mo1–N14": 2.1, "N14–O15": 1.48}, "bader_charge_e": -2.04, "bader_charges_e": {"Mo1": 1.03, "C2": -0.12, "C4": -0.12, "C6": -0.13, "C8": -0.14, "C10": -0.13, "C12": -0.21, "O13": -1.08, "N14": -0.8, "O15": -0.71}, "work_function_eV": {"clean": 4.84, "with_it": 4.39}, "d_band_centre_of_the_bonded_atoms_when_clean_eV": -0.2, "largest_move_of_a_slab_atom_Å": 0.17, "wavenumbers_cm-1": "37 53 62 135 143 149 160 244 288 306 328 347 359 362 378 432 456 494 573 585 586 622 785 798 809 821 822 880 887 992 998 1044 1051 1082 1104 1244 1342 1352 1408 1411 3133 3136 3147 3148 3156", "poses_and_their_eV_above_it_on_the_structures_mesh": [["Mo to 4 Mo; C to 3 Mo; O to 2 Mo (×2); N to 3 Mo", 0.0], ["Mo to 4 Mo; C to 3 Mo; O to 1 Mo; N to 3 Mo; O to 2 Mo", 0.23]], "structure_Å": "Mo1 0.00 0.00 2.15; C2 0.41 0.00 4.44; H3 1.18 0.65 4.84; C4 -0.96 0.33 4.26; H5 -1.42 1.29 4.49; C6 -1.62 -0.79 3.69; H7 -2.68 -0.85 3.42; C8 -0.65 -1.82 3.49; H9 -0.85 -2.82 3.11; C10 0.60 -1.33 3.96; H11 1.55 -1.87 3.95; C12 1.93 0.01 1.53; O13 3.25 -0.13 1.78; N14 -0.76 1.79 1.38; O15 -1.18 3.18 1.70; Mo(s) -1.03 -1.49 0.07; Mo(s) -2.01 0.99 0.04; Mo(s) 1.62 -1.50 0.01; Mo(s) 0.83 1.26 0.04; Mo(s) 3.53 1.14 0.06; Mo(s) 4.44 -1.44 0.10; Mo(s) -0.05 3.81 0.07; Mo(s) -2.79 3.69 0.12"}, "run_times": ["a search for a fragment's poses with the learned potential PET-MAD (115 atoms): 879 s on 16 vCPUs (AMD EPYC).", "relaxations with a learned potential, and not DFT (115 atoms): 35 s on one shared H100.", "rev-vdW-DF2 relaxation of a slab, 5 runs (100 to 115 atoms): 112 to 1,636 s each on 16 vCPUs (AMD EPYC).", "rev-vdW-DF2 single point on a slab, with a search for lower electronic states, 3 runs (100 to 115 atoms): 64 to 843 s each on 16 vCPUs (AMD EPYC).", "r²SCAN+rVV10 single point on a slab, with a search for lower electronic states, 2 runs (100 to 115 atoms): 253 to 488 s each on 16 vCPUs (AMD EPYC).", "optB88-vdW single point on a slab, with a search for lower electronic states, 2 runs (100 to 115 atoms): 78 to 119 s each on 16 vCPUs (AMD EPYC).", "RPBE single point on a slab, with a search for lower electronic states, 2 runs (100 to 115 atoms): 63 to 112 s each on 16 vCPUs (AMD EPYC).", "rev-vdW-DF2 force constants of an adsorbate by finite differences in the DFT code, 3 runs (115 atoms): 1,300 to 1,906 s each on 16 vCPUs (AMD EPYC)."]}